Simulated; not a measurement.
{"formula": "Sc6RuIr5", "space_group": "Cmmm", "property": "orbital make-up of the electronic states", "method": {"name": "r²SCAN, with Löwdin's projections of the states", "program": "our DFT code", "known_error": "In our tests on 61 crystals, our DFT code and VASP agreed within 0.05 eV on a centre and 1 point on a share nine times in ten, but another choice of orbitals often changes a share by 10 to 60% of itself, and typically moves a centre by 0.1 eV, or by 0.3 for an early metal's d and 0.7 for a metal's p."}, "notes": ["Our DFT code projects the states on free atoms' orbitals, made orthogonal by Löwdin's method, and our own script averages over energy, so counts and shares are approximate.", "A shell's centre is the mean energy of the middle 80% of its filled states, over all its element's atoms, and its marks are the means around their 10% and 90% points. Its count includes its share of the bonds, so a formally empty shell has one too.", "Energies are from the Fermi level, and states are counted down to −12 eV, or −17 for Sc 3d. A shell may have gaps between its marks, so its centre is a mean and needn't be a level. Weight in a distant band can pull a mark far out, and the centre too.", "Densities of states are of both spins, and are converged to about 5%, except beside narrow peaks and in dips. Those at the Fermi level are averaged over about 0.1 eV, so beside a steep edge they take in its tail.", "The rest of the states lies in shells that aren't named, such as most elements' outer s, or in no orbital, as between the atoms. Most metals' empty p shells aren't projected on, so their neighbours' counts and shares take in part of that weight.", "The d shell of Sc is wide enough to take in part of the neighbours' states, so its weight in the filled states and at the Fermi level can be too high.", "These states are calculated without spin–orbit coupling, which would split Ir 5d."], "structure": {"cell": {"a": 4.536, "b": 13.605, "c": 6.408}, "sites": [["Sc", "4k", 0, 0, 0.2476], ["Sc", "8n", 0, 0.3344, 0.2484], ["Ru", "2b", 0.5, 0, 0], ["Ir", "2c", 0.5, 0, 0.5], ["Ir", "4i", 0, 0.1667, 0], ["Ir", "4j", 0, 0.167, 0.5]], "relaxed_in": "r²SCAN", "starting_structure": "a calculated one from the Alexandria database"}, "values": {"filled_shells": {"Sc 3d": {"electrons_per_atom": 1.9, "centre_eV": -2.6, "lower_mark_eV": -4.5, "upper_mark_eV": -0.7}, "Ru 4d": {"electrons_per_atom": 7.5, "centre_eV": -1.9, "lower_mark_eV": -3.6, "upper_mark_eV": -1.0}, "Ir 5d": {"electrons_per_atom": 8.1, "centre_eV": -2.86, "lower_mark_eV": -4.2, "upper_mark_eV": -1.5}}, "states_at_the_fermi_level_per_eV_per_atom": 0.22, "mean_states_per_eV_per_atom_in_ranges_from_the_fermi_level": {"−1.5 to 0 eV": 0.67, "−0.3 to 0 eV": 0.28, "0 to 0.3 eV": 0.17, "0 to 1.5 eV": 0.41}, "shares_at_the_fermi_level_percent": {"Sc 3d": 32, "Ir 5d": 25, "Ru 4d": 6, "the rest": 36}, "states_at_the_fermi_level_per_eV_per_atom_of_its_element": {"Sc 3d": 0.14, "Ru 4d": 0.17, "Ir 5d": 0.13}}, "ground_state": {"method": "r²SCAN", "program": "our DFT code", "energy_above_hull_meV_per_atom": 0, "magnetic_order": "none"}, "notes_on_the_results": {"notes": ["Within 1.5 eV of the Fermi level the density of states, per eV and atom and averaged over about 0.1 eV, is highest (1.29) at −1.30 eV. Within 1.5 eV of the Fermi level it is lowest (0.13) at +0.35 eV."]}, "run_times": {"this_property": ["Our DFT code, r²SCAN single point with density of states (12 atoms, 384 k-points, 2,250-point k-mesh for the density of states): 44 s on 16 vCPUs (AMD EPYC)."]}}